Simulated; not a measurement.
{"formula": "Mg3MoH6", "space_group": "R-3", "property": "band gap", "method": {"name": "HSE06, without phonons or spin–orbit coupling, but for the values that name the coupling", "program": "dft", "known_error": "In our tests on 150 semiconductors to which it gave 1 to 4 eV, HSE06 missed the measured gap by 0.3 eV on average, and was up to about 1 eV too narrow in ionic ones."}, "notes": ["HSE06's band edges were sought on its k-mesh, at points where the ground state's bands lie at or near their edges, and where its own levels pointed to a narrower gap. So a place that symmetry doesn't fix is usually taken from those bands, and is only rough.", "Coordinates of k are in the reciprocal axes of the conventional cell."], "values": {"band_gap_eV": 1.77, "gap_type": "indirect", "valence_top_at": "zone-boundary point k = (0.5, 0.5, 0)", "conduction_bottom_at": "near k = (0, 0, 0.8)", "least_direct_gap_eV": 1.92, "least_direct_gap_at": "near k = (0, 0, 0.92)", "band_gap_with_spin_orbit_eV": 1.77}, "structure": {"cell": {"a": 8.248, "c": 9.653}, "sites": [["Mg", "18f", 0.045, 0.2541, 0.2086], ["Mo", "3a", 0, 0, 0], ["Mo", "3b", 0, 0, 0.5], ["H", "18f", 0.0296, 0.2094, 0.408], ["H", "18f", 0.0388, 0.2016, 0.8955]], "relaxed_in": "r²SCAN", "starting_structure": "a calculated one from the Alexandria database"}, "ground_state": {"method": "r²SCAN", "program": "dft", "energy_above_hull_meV_per_atom": 62, "band_gap_eV": 1.39, "magnetic_order": "none"}, "notes_on_the_results": {"notes": ["Spin–orbit coupling doesn't change the gap in r²SCAN on this structure, and so is taken not to change HSE06's."]}, "run_times": {"this_property": ["HSE06 single point with band energies (20 atoms, 81 k-points, bands at 7 k-points): 27 s on 16 vCPUs (Intel Xeon).", "r²SCAN+SOC single point with band energies (20 atoms, 54 k-points, with a search for the band edges over many further k-points): 12 s on 16 vCPUs (Intel Xeon).", "Together these used 10 vCPU-minutes.", "Of these, the runs added for a study of the band edges with spin–orbit coupling (methods run: r²SCAN+SOC) used 3.2 vCPU-minutes.", "A calculation may also rest on runs that weren't added for it."]}}